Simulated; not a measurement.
{"formula": "La2O2(SO4)", "space_group": "C2/c", "property": "sound speeds, the Debye temperature, and rough estimates of the thermal conductivity", "method": {"name": "Christoffel's equation for sound, starting from the crystal as relaxed in r²SCAN", "program": "VASP 6.6.1", "run_in": "r²SCAN", "by_quantity": ["Debye temperature, longitudinal speed of sound, transverse speed of sound: r²SCAN, from the elastic constants"], "in_general": "The elastic constants, from strained cells in the ground state's own method, give the speeds and the Debye temperature. Cahill's model gives the conductivity of a glass, and Slack's formula a rough one for the crystal, with no scattering calculated and the anharmonicity guessed from Poisson's ratio. In our test on 51 measured crystals, with r²SCAN's elastic constants, Slack's was typically off by a factor of 2.6, either way. The ground state's own program gives the stresses. Our own scripts fit the elastic constants to them, and apply the published formulas."}, "values": {"longitudinal_sound_speed_of_a_polycrystal_in_km/s": 5.5, "shear_sound_speed_of_a_polycrystal_in_km/s": 2.75, "Debye_mean_of_the_sound_speeds_in_km/s": 3.08, "highest_sound_speed_in_any_direction_in_km/s": 5.78, "lowest_sound_speed_in_any_direction_in_km/s": 2.34, "acoustic_impedance_of_a_polycrystal_in_MRayl": 30.0, "Debye_temperature_from_the_elastic_constants_in_K": 382, "least_lattice_thermal_conductivity_at_300_K_by_Cahill's_model_in_W/(m_K)": 0.94, "lattice_thermal_conductivity_at_300_K_by_Slack's_formula_in_W/(m_K)": 2.2}, "structure": {"cell": {"a": 14.406, "b": 4.284, "c": 8.384, "beta": 107.04}, "sites": [["La", "8f", 0.1673, 0.0056, 0.0836], ["S", "4e", 0, 0.4418, 0.25], ["O", "8f", 0.001, 0.2386, 0.394], ["O", "8f", 0.0887, 0.3661, 0.793], ["O", "8f", 0.2474, 0.487, 0.6237]], "relaxed_in": "r²SCAN", "starting_structure": "a calculated one from the Materials Project"}, "notes_on_the_results": {"notes": ["Sound, from the elastic constants by VASP's r²SCAN: in a polycrystal 5.50 km/s lengthwise and 2.75 in shear, from a bulk modulus of 110 GPa, a shear modulus of 41.4 GPa and a density of 5.45 g/cm³. Its acoustic impedance is 30.0 MRayl.", "The three waves' speeds in km/s are 5.43, 2.76 and 2.40 along a; 5.49, 3.42 and 2.34 along b; 5.46, 3.41 and 2.92 along c. Over all directions they range from 2.34 to 5.78.", "Debye temperature: 382 K, from a mean speed of 3.08 km/s, which is over the single crystal's directions and weights the slowest waves most.", "Cahill's model gives 0.94 W/(m K) at 300 K for the conductivity that its lattice would have as a glass, which is roughly the least that it could have.", "Slack's formula gives 2.2 W/(m K) at 300 K, for 18 atoms in the primitive cell and a Grüneisen parameter of 2.00, which is only guessed from Poisson's ratio, 0.33. No scattering of phonons was calculated."]}, "run_times": {"this_calculation": ["The learned potential PET-OMat, finite-difference Hessian to precondition DFT's relaxation, 9 runs (18 atoms): 11 to 15 s each on 4 vCPUs, summing to 1.9 min.", "VASP, r²SCAN relaxation in a fixed cell for the elastic constants, 9 runs (18 atoms, 80 k-points): from 14 min (3 steps) to 39 min (5 steps) on 16 vCPUs, summing to 3.7 h.", "Together these used 59 vCPU-hours."]}}